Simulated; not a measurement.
{"material": "amorphous Zn₅₁In₃₇Ge₁₂ oxide", "family": "amorphous oxide semiconductors", "design": {"base": "Zn", "second": "In", "second_percent": 37, "third": "Ge", "third_percent": 12, "fourth": null, "fourth_percent": 0}, "nominal_atomic_percent": {"Ge": 5.21, "In": 16.05, "O": 56.62, "Zn": 22.13}, "method": "One cell of this glass, which learned potentials quenched from the melt and DFT then relaxed. One cell's values scatter about the glass's. Springs kept the hot anions from pairing. So fast a quench leaves more disorder than a real glass has, and the composition may really crystallise or unmix. VASP then calculated the cells in r²SCAN+rVV10 at one k-point, without spin. A cell counts as relaxed if no force is over 0.15 eV/Å. A learned potential proposes how the ions follow a strain or a field, and directions in which it slides are pinned. That can leave one cell's modulus a fifth too high. The moduli are Voigt's averages, an upper bound. Neighbours are counted within 1.32 times the cation's usual distance to its three nearest anions, and their means are over the cations. The mean bond length averages each kind of bond's median. The formation energy is from the elements' crystals and molecules, whose runs had their own cutoff and k-meshes, with no correction. The electrons' responses are plain r²SCAN's. ε∞ is from our DFT code, by perturbation theory on a 3×3×3 mesh, with the cells as VASP had relaxed them. The ions' part of κ is VASP's, with Born charges from a finite field at one k-point. The spectrum is VASP's, of independent electrons on a 3×3×3 mesh, with the empty bands raised by HSE06's shift. Tauc's line is fitted where α is 30,000 to 200,000 per cm, and no gap is given where it ends well below the cells' lowest transitions. The index is at 633 nm, from our DFT code's ε∞, with that spectrum's dispersion.", "check_against_measurements": {"summary": "Against measurements on dense films and bulk glasses of oxides and oxynitrides, this method's mean error, and its root-mean-square error in a change, were: density 1% low and 5% (45 cases); Young's modulus 18% low and 21% (29 cases); index 1% high and 3% (34 cases); dielectric constant κ 3% low and 37% (76 cases); Tauc gap 13% low and 23% (31 cases, and 1 with no value). Over amorphous materials of all sorts, they were 1% high and 2% for 50 bond lengths, and 1% high and 13% for 53 coordination numbers. No formation energy or thermal conductivity was compared. Those cases had ε∞ from VASP's finite field at one k-point, so the index and κ with our DFT code's ε∞ haven't been compared with measurements.", "properties": {"density": {"bar": "met", "least_change_taken_as_resolved": "12%"}, "Young's modulus": {"bar": "missed, with an error in a change of 21% (23% among films), against a bar of 11% and 64% for predicting no change", "least_change_taken_as_resolved": "26%"}, "refractive index": {"bar": "missed, with an error in a change of 4.1% among films, against a bar of 3.5% and 19% for predicting no change", "least_change_taken_as_resolved": "7%"}, "dielectric constant κ": {"bar": "missed, with an error in a change of 37% (45% among films), against a bar of 15% and 90% for predicting no change", "least_change_taken_as_resolved": "57%"}, "mean bond length": {"bar": "missed, with an error in a change of 2.7% among films, against a bar of 2% and 22% for predicting no change", "least_change_taken_as_resolved": "4%"}, "mean coordination number": {"bar": "missed, with an error in a change of 13% (15% among films), against a bar of 10% and 69% for predicting no change", "least_change_taken_as_resolved": "17%"}}}, "atoms_in_the_cell": {"Ge": 6, "In": 16, "O": 58, "Zn": 22}, "density_g_per_cm3": 6.065, "youngs_modulus_gpa": 94.803, "mean_coordination": 4.841, "mean_bond_length_angstrom": 2.034, "formation_energy_ev_per_atom": -1.686, "static_dielectric_constant": 14.444, "refractive_index": 2.111, "bulk_modulus_gpa": 88.99, "shear_modulus_gpa": 35.844, "electronic_dielectric_constant": 4.216, "hse06_gap_between_levels_at_gamma_ev": 2.399, "failures": [], "structure_from_the_learned_potential": {"cubic_cell_side_angstrom": 10.858, "positions_angstrom": {"Ge": [[1.386, 7.371, 10.099], [5.656, 7.658, 7.092], [3.046, 3.213, 7.882], [0.627, 1.667, 9.009], [6.585, 0.14, 4.317], [4.453, 1.693, 0.784]], "In": [[2.107, 4.652, 5.011], [7.176, 5.034, 7.769], [4.324, 4.014, 2.656], [4.396, 10.097, 9.345], [9.347, 9.321, 3.473], [10.519, 1.245, 1.138], [7.426, 1.63, 9.723], [5.862, 1.841, 7.124], [4.302, 7.183, 1.164], [6.784, 10.196, 1.041], [7.87, 2.784, 2.173], [7.185, 5.875, 2.184], [9.653, 4.195, 10.323], [1.102, 9.63, 8.142], [10.466, 4.223, 7.059], [9.534, 0.426, 6.579]], "O": [[7.387, 1.641, 3.919], [8.802, 5.301, 0.961], [4.068, 3.356, 0.297], [4.852, 8.403, 5.22], [3.001, 8.498, 2.164], [9.565, 9.367, 7.668], [8.821, 2.302, 0.314], [5.556, 6.955, 3.028], [2.892, 10.705, 4.361], [3.972, 7.066, 7.198], [6.228, 3.979, 1.837], [9.209, 5.476, 8.178], [10.803, 5.546, 5.468], [0.646, 3.216, 0.571], [8.399, 7.36, 3.299], [7.727, 9.732, 4.819], [5.97, 9.159, 7.956], [10.324, 0.102, 4.679], [5.469, 8.866, 0.035], [8.17, 4.526, 3.667], [4.053, 1.935, 2.516], [5.813, 10.19, 2.934], [0.222, 5.784, 2.639], [4.321, 4.194, 8.497], [1.471, 3.001, 3.864], [6.734, 3.566, 6.46], [5.483, 0.452, 5.606], [6.034, 6.554, 8.585], [5.933, 6.143, 0.38], [3.21, 10.096, 7.606], [9.666, 2.648, 5.911], [0.317, 8.229, 0.5], [0.575, 5.719, 10.468], [0.271, 8.324, 3.72], [0.191, 0.384, 10.121], [3.023, 5.477, 1.914], [7.231, 3.755, 9.495], [10.305, 2.949, 8.761], [1.759, 4.122, 7.033], [3.634, 0.265, 0.245], [3.003, 6.547, 10.316], [8.665, 7.769, 10.076], [6.876, 6.818, 6.139], [2.405, 6.716, 4.701], [5.438, 1.115, 9.031], [2.292, 9.068, 9.941], [9.878, 2.467, 2.734], [2.234, 2.334, 9.18], [1.152, 0.189, 2.144], [7.822, 0.921, 7.629], [6.227, 1.394, 0.83], [4.165, 4.561, 4.626], [0.713, 7.547, 8.463], [0.599, 0.756, 7.483], [1.276, 8.972, 6.142], [7.921, 10.456, 10.121], [3.763, 2.194, 6.678], [8.89, 10.241, 1.681]], "Zn": [[2.364, 1.336, 3.153], [10.687, 2.002, 4.395], [2.134, 4.57, 0.34], [0.343, 3.915, 2.363], [1.139, 9.946, 4.366], [3.12, 8.504, 6.263], [9.604, 7.424, 8.411], [6.828, 7.878, 4.446], [4.117, 9.365, 3.546], [1.705, 7.079, 2.847], [7.956, 3.244, 5.069], [9.524, 9.371, 10.794], [9.584, 5.835, 3.926], [4.033, 6.033, 8.801], [4.404, 6.487, 4.586], [6.795, 7.515, 10.13], [7.751, 9.81, 8.278], [0.619, 7.332, 5.505], [5.759, 4.267, 10.642], [10.187, 6.621, 1.038], [2.096, 9.872, 0.905], [3.508, 0.385, 6.084]]}}, "structure_relaxed_by_dft": {"cubic_cell_side_angstrom": 10.83, "positions_angstrom": {"Ge": [[1.384, 7.331, 10.083], [5.623, 7.664, 7.034], [3.045, 3.196, 7.868], [0.626, 1.649, 9.015], [6.586, 0.144, 4.308], [4.43, 1.692, 0.77]], "In": [[2.094, 4.666, 5.02], [7.137, 5.042, 7.738], [4.292, 3.995, 2.683], [4.377, 10.061, 9.322], [9.331, 9.316, 3.442], [10.472, 1.229, 1.161], [7.407, 1.633, 9.687], [5.836, 1.855, 7.107], [4.291, 7.171, 1.148], [6.778, 10.184, 1.031], [7.859, 2.819, 2.155], [7.147, 5.861, 2.18], [9.618, 4.194, 10.282], [1.111, 9.592, 8.124], [10.432, 4.209, 7.052], [9.516, 0.418, 6.561]], "O": [[7.389, 1.64, 3.888], [8.766, 5.235, 0.987], [4.023, 3.361, 0.293], [4.878, 8.382, 5.254], [2.997, 8.477, 2.159], [9.521, 9.33, 7.676], [8.801, 2.295, 0.304], [5.537, 6.971, 3.022], [2.908, 10.665, 4.348], [3.948, 7.018, 7.163], [6.184, 3.972, 1.841], [9.177, 5.459, 8.176], [10.772, 5.525, 5.453], [0.669, 3.161, 0.553], [8.382, 7.36, 3.231], [7.735, 9.708, 4.821], [5.926, 9.16, 7.922], [10.303, 0.106, 4.661], [5.459, 8.84, 0.039], [8.122, 4.533, 3.67], [4.056, 1.919, 2.513], [5.823, 10.147, 2.925], [0.219, 5.773, 2.615], [4.342, 4.17, 8.472], [1.492, 3.007, 3.856], [6.7, 3.572, 6.43], [5.478, 0.458, 5.592], [6.018, 6.575, 8.559], [5.92, 6.128, 0.376], [3.197, 10.036, 7.584], [9.648, 2.631, 5.906], [0.338, 8.215, 0.517], [0.554, 5.687, 10.45], [0.264, 8.3, 3.69], [0.189, 0.339, 10.118], [3.015, 5.476, 1.929], [7.209, 3.754, 9.458], [10.271, 2.923, 8.746], [1.754, 4.128, 7.044], [3.603, 0.26, 0.244], [2.997, 6.485, 10.3], [8.688, 7.713, 10.138], [6.889, 6.808, 6.127], [2.404, 6.737, 4.7], [5.406, 1.12, 9.009], [2.307, 9.018, 9.921], [9.856, 2.49, 2.731], [2.246, 2.303, 9.169], [1.138, 0.179, 2.167], [7.801, 0.931, 7.599], [6.21, 1.402, 0.815], [4.153, 4.558, 4.65], [0.708, 7.514, 8.445], [0.597, 0.744, 7.483], [1.229, 8.962, 6.12], [7.894, 10.422, 10.077], [3.737, 2.182, 6.64], [8.896, 10.264, 1.663]], "Zn": [[2.368, 1.332, 3.151], [10.674, 2.013, 4.385], [2.15, 4.532, 0.323], [0.365, 3.911, 2.329], [1.149, 9.922, 4.327], [3.059, 8.423, 6.216], [9.567, 7.404, 8.411], [6.839, 7.858, 4.428], [4.122, 9.344, 3.524], [1.703, 7.051, 2.82], [7.94, 3.227, 5.058], [9.532, 9.388, 10.727], [9.56, 5.812, 3.89], [4.042, 6.019, 8.78], [4.401, 6.477, 4.566], [6.804, 7.502, 10.11], [7.697, 9.794, 8.233], [0.569, 7.328, 5.461], [5.728, 4.258, 10.604], [10.106, 6.629, 1.025], [2.067, 9.833, 0.91], [3.508, 0.354, 6.082]]}}, "run_times": ["r²SCAN response to a field in our DFT code, 4 runs (99 to 102 atoms): 27 to 34 s each on one H100."]}